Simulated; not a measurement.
{"formula": "Al7BN8", "space_group": "Cm", "property": "a dopant's or impurity's charge states, levels and formation energy", "of": {"defect": "interstitial Co"}, "series": ["Guests between the atoms in Al7BN8 (Cm)", "Co between the atoms in different crystals"], "results": {"r²SCAN": {"method": {"name": "r²SCAN supercell at one k-point, searched from several starting structures in PBEsol, with more supplied afterwards, corrected for its size, and set against HSE06's band edges, with the energies of the states that are stable or nearly so from a larger supercell of 240 atoms", "program": "VASP 6.6.1 for the supercells and the alignment of the band edges, and our DFT code for the host's permittivities, gap in HSE06 and competing phases, with our own scripts for the search, the relaxations and the size correction", "known_error": "As it's run here, against 10 measured levels of interstitials (all in Si or Ge), this method was 0.08 eV off on average, or 7% of the gap (18% at worst), where guessing mid-gap is 27% off. Any that it didn't find in the gap (2) count as at its edge. That passed our mark. The tests of the method as it's run here weren't blind: the calculation, and our rules for which values count, were refined after results on those cases had been seen, though nothing was fitted to them. Formation energies were checked only for 8 interstitial 3d metals in Si, and were 0.43 eV (16%) from measured ones on average, and mostly too low.", "formation_energies": "They are VASP's, all lowered by 0.08 eV, which is our DFT code's difference from it on single points at a charge of +2, each with its own elements. That is because VASP's PAW files here are lighter."}, "values": {"host_band_gap_in_HSE06_eV": 5.08, "stable_charges": [3, 2, 0, -1], "further_charges_may_be_stable": true, "transition_levels": [{"charges": "+3/+2", "above_valence_band_eV": 0.79, "below_conduction_band_eV": 4.3}, {"charges": "+2/0", "above_valence_band_eV": 2.6, "below_conduction_band_eV": 2.48}, {"charges": "0/-1", "above_valence_band_eV": 4.2, "below_conduction_band_eV": 0.89}], "formation_energy_with_fermi_level_at_valence_band_top_eV": {"+3": -3.08, "+2": -2.3, "+1": 0.32, "0": 2.91, "-1": 7.11}, "formation_energy_with_fermi_level_in_mid_gap_eV": 2.79, "growth_for_these_energies": {"favours_the_defect": "most", "chemical_potentials_from_elements_at_0_K_eV": {"Co": 0.0}, "in_equilibrium_with": ["elemental Co"]}, "unpaired_electrons": {"+3": 4, "+2": 3, "0": 1, "-1": 0}, "capture_of_a_carrier": {"charge_before": 0, "captures": "hole", "zero_phonon_line_eV": 2.59, "relaxation_energy_eV": 0.8, "mean_phonon_energy_meV": 100, "huang_rhys_factor": 8.0, "classical_barrier_to_nonradiative_capture_eV": 1.0, "emission_peak_if_radiative_eV": 1.79, "emission_width_at_300_K_eV": 0.68}}, "bader_charges": {"method": "Bader's partition of r²SCAN's density in our DFT code, on VASP's structures and spins, in units of e. They are usually much smaller than formal charges.", "by_the_cell's_charge": {"+3": {"guest": 1.38, "nearest_neighbours": [{"element": "N", "count": 4, "mean_charge": -2.22, "in_the_perfect_crystal": -2.41}]}, "+2": {"guest": 1.13, "nearest_neighbours": [{"element": "N", "count": 4, "mean_charge": -2.33, "in_the_perfect_crystal": -2.41}]}, "0": {"guest": 0.22, "nearest_neighbours": [{"element": "Al", "count": 4, "mean_charge": 2.5, "in_the_perfect_crystal": 2.5}, {"element": "B", "count": 1, "mean_charge": 1.63, "in_the_perfect_crystal": 2.16}, {"element": "N", "count": 2, "mean_charge": -2.28, "in_the_perfect_crystal": -2.39}]}, "−1": {"guest": -0.25, "nearest_neighbours": [{"element": "Al", "count": 4, "mean_charge": 2.5, "in_the_perfect_crystal": 2.5}, {"element": "B", "count": 1, "mean_charge": 1.48, "in_the_perfect_crystal": 2.16}, {"element": "N", "count": 2, "mean_charge": -2.29, "in_the_perfect_crystal": -2.39}]}}}, "second_code": {"method": "Our DFT code repeated the stable states in r²SCAN as single points on VASP's structures and spins, with its own PAW files and its own energies of the elements. It then searched each for a lower electronic state, with the spin free and the atoms held. The structures, the band edges, any change in a larger supercell and any hydrogen-like estimate are taken from the first calculation, so those aren't checked.", "levels_above_valence_band": {"(+3/+2)": {"VASP_eV": 0.79, "dft_eV": 0.79, "difference_as_percent_of_the_gap": 0.1}, "(+2/0)": {"VASP_eV": 2.6, "dft_eV": 2.63, "difference_as_percent_of_the_gap": 0.4}, "(0/−1)": {"VASP_eV": 4.2, "dft_eV": 4.21, "difference_as_percent_of_the_gap": 0.2}}, "formation_energy_from_the_elements_in_mid_gap": {"VASP_eV": 2.87, "dft_eV": 2.79, "difference_as_percent": -2.8}, "search_by_charge": {"+3": "It found no state more than 0.05 eV lower.", "+2": "It found no state more than 0.05 eV lower.", "0": "It found no state more than 0.05 eV lower.", "−1": "It found no state more than 0.05 eV lower."}}, "g0w0": {"method": "Our DFT code ran G₀W₀ from r²SCAN, without spin–orbit coupling, on the host's own cell, with a k-mesh of 3×3×3, and on the defect's closed shells, with the supercell's 96 sites and one k-point. A closed shell's quasiparticle gives the level with the atoms held, and our own code corrects that for the cell's size, taking its charge as a point. VASP's energy of the relaxation that follows is added where an electron leaves, and subtracted where one arrives. A level that takes several electrons at once is the mean of its steps. These levels weren't converged in the cell's size or checked against measurements, and a d or f level can depend strongly on the functional from which G₀W₀ starts.", "host's_gap_eV": 5.84, "levels": {"(0/−1)": {"r²SCAN's_level_as_percent_of_HSE06's_gap": 83, "G₀W₀'s_level_above_its_valence_band_eV": 4.57, "as_percent_of_its_gap": 78, "steps": [{"from_charge": -1, "to_charge": 0, "G₀W₀'s_level_with_the_atoms_held_eV": 3.71, "r²SCAN's_relaxation_energy_eV": 0.85, "change_in_a_larger_supercell_eV": 0.01}]}}}}, "HSE06": {"method": {"name": "HSE06 supercell at one k-point, with the atoms relaxed from where r²SCAN left them after a search in PBEsol, and also from where the other hybrid did, and from the structures that were supplied afterwards, and corrected for its size, with r²SCAN's changes of energy in a larger supercell of 240 atoms", "program": "Our DFT code, after the semilocal runs in VASP 6.6.1, with our own scripts for the search, the relaxations and the size correction", "known_error": "As it's run here, against 9 measured levels of interstitials (all in Si or Ge), this method was 0.13 eV off on average, or 12% of the gap (28% at worst), where guessing mid-gap is 26% off. Any that it didn't find in the gap (2) count as at its edge. That missed our pass mark, since it lacked over a fifth of the levels. It gave no value for 1 more. The tests of the method as it's run here weren't blind: the calculation, and our rules for which values count, were refined after results on those cases had been seen, though nothing was fitted to them."}, "values": {"host_band_gap_eV": 5.04, "stable_charges": [3, 2, 0, -1], "transition_levels": [{"charges": "+3/+2", "above_valence_band_eV": 0.34, "below_conduction_band_eV": 4.7}, {"charges": "+2/0", "above_valence_band_eV": 2.87, "below_conduction_band_eV": 2.18}, {"charges": "0/-1", "above_valence_band_eV": 4.43, "below_conduction_band_eV": 0.62}]}}, "DD-RSH-CAM": {"method": {"name": "DD-RSH-CAM supercell at one k-point, with the atoms relaxed from where r²SCAN left them after a search in PBEsol, and also from where the other hybrid did, and from the structures that were supplied afterwards, and corrected for its size, with r²SCAN's changes of energy in a larger supercell of 240 atoms", "program": "Our DFT code, after the semilocal runs in VASP 6.6.1, with our own scripts for the search, the relaxations and the size correction", "known_error": "As it's run here, against 9 measured levels of interstitials (all in Si or Ge), this method was 0.23 eV off on average, or 20% of the gap (54% at worst), and mostly too high, where guessing mid-gap is 26% off. Any that it didn't find in the gap (2) count as at its edge. That missed our pass mark, since it lacked over a fifth of the levels. It gave no value for 1 more. The tests of the method as it's run here weren't blind: the calculation, and our rules for which values count, were refined after results on those cases had been seen, though nothing was fitted to them."}, "values": {"host_band_gap_eV": 5.89, "stable_charges": [3, 2, 0], "further_charges_may_be_stable": true, "transition_levels": [{"charges": "+3/+2", "above_valence_band_eV": 0.69, "below_conduction_band_eV": 5.21}, {"charges": "+2/0", "above_valence_band_eV": 4.52, "below_conduction_band_eV": 1.38}]}}}, "agreement": "The functionals r²SCAN, HSE06 and DD-RSH-CAM agree that this defect can turn positive (a donor level), but not on whether it can also turn negative (an acceptor level): in r²SCAN and HSE06 it is stable at a charge of +3, +2, 0 and −1; in DD-RSH-CAM at +3, +2 and 0. A level counts here however deep it is, and needn't dope the crystal. Further charges may be stable in r²SCAN and DD-RSH-CAM. Of the levels that can be compared, (+2/0) differs most: r²SCAN, HSE06 and DD-RSH-CAM put it 51%, 57% and 77% of the way up their gaps, and differ by 26% of the gap. These results aren't independent: they share the structures that were supplied, the hybrids otherwise start from r²SCAN's structures and spins, or from each other's, and try no other charge, and r²SCAN takes HSE06's band edges.", "formation_energy_from_the_elements_in_mid_gap": {"about": "The guest comes from its element at 0 K, and any atom that it replaces returns to its own, so no compound limits their chemical potentials. The Fermi level is in the middle of HSE06's gap, and each method has its own lowest charge there. The elements have r²SCAN's structures and magnetic orders in each method, but for weak moments and moves worth under 0.05 eV, and any change that r²SCAN found in a larger supercell is added in each. Unless it's noted otherwise, the r²SCAN and rev-vdW-DF2 values are VASP's, shifted by our DFT code's difference from it on single points in r²SCAN. The HSE06 value comes from the same code and supercells as its levels, with no dispersion forces. The rev-vdW-DF2 value comes from single points in VASP on r²SCAN's structures and spins, at each charge within 0.5 eV of the lowest in r²SCAN. HSE06's and rev-vdW-DF2's formation energies haven't been checked against measurements. The charge in mid-gap is +2 in r²SCAN, +2 in HSE06, 0 in rev-vdW-DF2. HSE06's value rests on elemental Co, and a hybrid is poorly suited to a magnetic metal.", "r²SCAN": {"program": "VASP, shifted towards our DFT code", "charge": 2, "energy_eV": 2.79}, "HSE06": {"program": "our DFT code", "charge": 2, "energy_eV": 1.8, "by_charge_with_fermi_level_at_valence_band_top_eV": {"+3": -3.59, "+2": -3.25, "0": 2.49, "−1": 6.91}}, "rev-vdW-DF2": {"program": "VASP, shifted towards our DFT code", "charge": 0, "energy_eV": 3.19}, "agreement": {"on_the_sign": "they agree", "spread_eV": 1.39, "spread_as_percent_of_the_mean_size": 54}}, "explaining_quantities": {"about": "These are for the first supercell, and the charges that came out stable, except those whose energy is only an estimate. Each functional relaxes from the last one's structure, and stops once it's predicted to gain under 8 meV more (16 in r²SCAN, after its first step), so distances may be a few hundredths of an Å off its own minimum, or still the last one's. One k-point can split bonds that should be equal, by as much as 6% for a soft centre in a narrow gap, and so a splitting of that size doesn't show a real distortion. A guest's move off its site may be false too. Orbitals are Kohn–Sham ones at the supercell's one k-point, which misses the band edges, and count from that functional's own valence-band top with no correction for the cell's charge, so they aren't transition levels. The nearest atoms needn't all be bonded.", "host_band_edges_on_r²SCAN's_structure_with_the_mean_potentials_aligned": {"r²SCAN": {"valence_band_top_eV": 0.0, "conduction_band_bottom_eV": 4.35}, "HSE06": {"valence_band_top_eV": -0.65, "conduction_band_bottom_eV": 4.43}}, "host_static_permittivity_in_r²SCAN_principal_values": [8.9, 9.5, 9.6], "r²SCAN": {"moments_and_shares": "within VASP's atomic spheres", "by_charge": {"+3": {"nearest_atoms_Å": {"N": [1.92, 1.92, 1.99, 2.12]}, "largest_move_of_a_host_atom_Å": 3.54, "the_cell's_moment_μB": 4, "moment_on_the_guest_μB": 2.87, "highest_filled_orbital": {"eV": 0.21, "percent_on_the_guest": 27}, "lowest_empty_orbital": {"eV": 1.02, "percent_on_the_guest": 83}}, "+2": {"nearest_atoms_Å": {"N": [1.99, 2.02, 2.02, 2.18]}, "largest_move_of_a_host_atom_Å": 3.56, "the_cell's_moment_μB": 3, "moment_on_the_guest_μB": 2.52, "highest_filled_orbital": {"eV": 1.28, "percent_on_the_guest": 88}, "lowest_empty_orbital": {"eV": 3.41, "percent_on_the_guest": 88}}, "0": {"nearest_atoms_Å": {"B": [1.77], "N": [1.95, 1.95, 2.44]}, "largest_move_of_a_host_atom_Å": 0.67, "the_cell's_moment_μB": 1, "moment_on_the_guest_μB": 1.02, "highest_filled_orbital": {"eV": 1.9, "percent_on_the_guest": 82}, "lowest_empty_orbital": {"eV": 3.72, "percent_on_the_guest": 86}}, "-1": {"nearest_atoms_Å": {"B": [1.76], "N": [1.96, 1.96], "Al": [2.36]}, "largest_move_of_a_host_atom_Å": 0.69, "the_cell's_moment_μB": 0, "highest_filled_orbital": {"eV": 2.96, "percent_on_the_guest": 86}, "lowest_empty_orbital": {"eV": 5.1, "percent_on_the_guest": 11}}}}, "HSE06": {"moments_and_shares": "Hirshfeld's and Voronoi's, in our DFT code", "by_charge": {"+3": {"nearest_atoms_Å": {"N": [1.91, 1.91, 1.98, 2.12]}, "largest_move_of_a_host_atom_Å": 3.54, "the_cell's_moment_μB": 4, "moment_on_the_guest_μB": 3.02, "highest_filled_orbital": {"eV": -0.03, "percent_on_the_guest": 8}, "lowest_empty_orbital": {"eV": 2.57, "percent_on_the_guest": 77}}, "+2": {"nearest_atoms_Å": {"N": [2.01, 2.03, 2.03, 2.19]}, "largest_move_of_a_host_atom_Å": 3.57, "the_cell's_moment_μB": 3, "moment_on_the_guest_μB": 2.62, "highest_filled_orbital": {"eV": 0.55, "percent_on_the_guest": 20}, "lowest_empty_orbital": {"eV": 4.97, "percent_on_the_guest": 32}}, "0": {"nearest_atoms_Å": {"B": [1.77], "N": [1.95, 1.95, 2.45]}, "largest_move_of_a_host_atom_Å": 0.67, "the_cell's_moment_μB": 1, "moment_on_the_guest_μB": 1.03, "highest_filled_orbital": {"eV": 1.52, "percent_on_the_guest": 65}, "lowest_empty_orbital": {"eV": 5.44, "percent_on_the_guest": 58}}, "-1": {"nearest_atoms_Å": {"B": [1.77], "N": [1.96, 1.96], "Al": [2.36]}, "largest_move_of_a_host_atom_Å": 0.7, "the_cell's_moment_μB": 0, "highest_filled_orbital": {"eV": 2.83, "percent_on_the_guest": 71}, "lowest_empty_orbital": {"eV": 5.82, "percent_on_the_guest": 1}}}}, "DD-RSH-CAM": {"moments_and_shares": "Hirshfeld's and Voronoi's, in our DFT code", "by_charge": {"+3": {"nearest_atoms_Å": {"N": [1.92, 1.92, 1.98, 2.14]}, "largest_move_of_a_host_atom_Å": 3.53, "the_cell's_moment_μB": 4, "moment_on_the_guest_μB": 3.3, "highest_filled_orbital": {"eV": -0.16, "percent_on_the_guest": 2}, "lowest_empty_orbital": {"eV": 4.25, "percent_on_the_guest": 65}}, "+2": {"nearest_atoms_Å": {"N": [2.04, 2.06, 2.06, 2.19]}, "largest_move_of_a_host_atom_Å": 3.57, "the_cell's_moment_μB": 3, "moment_on_the_guest_μB": 2.77, "highest_filled_orbital": {"eV": 0.33, "percent_on_the_guest": 9}, "lowest_empty_orbital": {"eV": 6.14, "percent_on_the_guest": 4}}, "0": {"nearest_atoms_Å": {"B": [1.85], "N": [1.98, 1.98, 2.45]}, "largest_move_of_a_host_atom_Å": 0.71, "the_cell's_moment_μB": 1, "moment_on_the_guest_μB": 1.39, "highest_filled_orbital": {"eV": 1.61, "percent_on_the_guest": 29}, "lowest_empty_orbital": {"eV": 6.48, "percent_on_the_guest": 18}}}}}, "structure": {"host": {"relaxed_in": "r²SCAN", "relaxed_by": "our DFT code", "cell": {"a": 9.766, "b": 6.092, "c": 7.183, "beta": 132.7}, "sites": [["Al", "2a", 0, 0, 0], ["Al", "2a", 0.0951, 0, 0.6771], ["Al", "2a", 0.5158, 0, 0.004], ["Al", "4b", 0.2637, 0.2519, 0.5113], ["Al", "4b", 0.3422, 0.2447, 0.1726], ["B", "2a", 0.5887, 0, 0.6741], ["N", "2a", 0.3234, 0, 0.0039], ["N", "2a", 0.4203, 0, 0.671], ["N", "2a", 0.7938, 0, 0.9766], ["N", "2a", 0.9055, 0, 0.6749], ["N", "4b", 0.0727, 0.2707, 0.5221], ["N", "4b", 0.1504, 0.2458, 0.1743]], "starting_structure": "an ordered model of a disordered alloy, made by putting other elements into a structure from the Materials Project or the Crystallography Open Database and relaxing it with the learned potential PET-OMat"}, "defect_in_r²SCAN": {"supercell_vectors_Å": [[9.766, 0.0, 0.005], [4.883, -9.137, 0.003], [-0.018, 0.0, -10.558]], "the_16_nearest_atoms_from_the_guest_by_charge_Å": {"+3": [["N", 0.5, 1.66, -0.83], ["N", 0.5, -1.66, -0.83], ["N", -1.99, 0.0, 0.09], ["N", 0.49, 0.0, 2.06], ["N", 2.87, 0.0, 0.06], ["Al", 2.4, -1.57, -0.8], ["Al", 2.4, 1.57, -0.8], ["Al", -0.15, 1.55, -2.59], ["Al", -0.15, -1.56, -2.59], ["Al", 2.45, 0.0, 1.82], ["Al", -2.6, 1.55, -0.76], ["Al", -2.6, -1.55, -0.77], ["Al", -2.55, 0.0, 1.86], ["Al", -0.14, 3.16, 0.1], ["Al", -0.14, -3.16, 0.09], ["Al", -0.22, -1.72, 2.65]], "+2": [["N", -1.99, 0.0, 0.09], ["N", 0.61, -1.72, -0.87], ["N", 0.61, 1.72, -0.87], ["N", 0.58, 0.0, 2.1], ["N", 2.96, 0.0, 0.05], ["Al", -0.07, -1.56, -2.57], ["Al", -0.07, 1.56, -2.57], ["Al", 2.46, 1.57, -0.81], ["Al", 2.46, -1.57, -0.81], ["Al", -2.52, -1.55, -0.76], ["Al", -2.52, 1.55, -0.76], ["Al", 2.51, 0.0, 1.81], ["Al", -2.48, 0.0, 1.85], ["Al", -0.05, -3.15, 0.08], ["Al", -0.05, 3.15, 0.08], ["Al", -0.12, -1.71, 2.64]], "0": [["B", -0.97, 0.0, 1.48], ["N", 0.1, 1.94, -0.18], ["N", 0.1, -1.94, -0.18], ["N", 2.27, 0.0, 0.89], ["Al", -0.65, 1.61, -1.82], ["Al", -0.65, -1.61, -1.82], ["Al", 1.91, -1.64, 0.0], ["Al", 1.91, 1.64, 0.0], ["N", 0.0, 0.0, -2.58], ["N", -2.43, 0.0, 1.1], ["N", -0.27, 0.0, 2.8], ["Al", 1.67, 0.0, 2.66], ["Al", 1.9, 0.0, -2.61], ["Al", -0.63, -3.16, 0.93], ["Al", -0.64, 3.16, 0.93], ["N", 2.43, -1.55, -1.76]], "-1": [["B", -0.85, 0.0, 1.55], ["N", 0.18, 1.95, -0.07], ["N", 0.17, -1.95, -0.06], ["Al", -0.6, 1.56, -1.67], ["Al", -0.6, -1.57, -1.67], ["N", 0.11, -0.01, -2.49], ["Al", 1.96, 1.54, 0.16], ["Al", 1.96, -1.55, 0.16], ["N", -2.36, -0.01, 1.24], ["N", 2.49, -0.01, 1.11], ["N", -0.16, -0.01, 2.9], ["Al", 1.99, -0.01, -2.45], ["N", -2.48, 1.51, -1.57], ["N", -2.48, -1.52, -1.57], ["Al", 1.78, -0.01, 2.8], ["Al", -2.96, 1.52, 0.24]]}}}, "notes": {"on all the methods": ["Charges from +3 to −1 were calculated, in a supercell of 96 atoms whose images lie 9.8 Å apart. There, at one mean-value k-point, away from Γ, VASP relaxed 147 defect structures with PBEsol, and then, with r²SCAN, the best at each charge that the defect held. A relaxation stops, often at its first step in the second functional, once it is predicted to gain under 4 meV more in the first or 8 meV in the second (16 after its first step), and that gain is counted. One that runs out of steps may have up to 50 meV left. The size correction (after Kumagai and Oba) uses a static permittivity of 8.9 to 9.6 by axis. Of the structures in PBEsol, 60 began from random places, at charges of +3, +2, +1, 0 and −1. Where PBEsol left other forms near the best there, the lowest few were relaxed in r²SCAN too. Last, six in PBEsol began from the best structure of a nearby charge. That stage found no clearly lower state that is counted. After all that, two more structures were supplied, since other runs of ours suggested a lower state or a further stable charge. At +3 and +2 there were two that we had reached by relaxations, at this charge or others, from a structure that our searches by DFT had found for another guest in this crystal. Each was relaxed in r²SCAN in the first supercell and, if it was sound there, in the larger one, which decides. That lowered r²SCAN's own state by 1.89 eV at +3 and 1.97 eV at +2. Each form that we had reached so was also tried in PBEsol at any nearby charge where it seemed promising, and only the best were supplied.", "But for what was supplied, only its likeliest places and some random ones were calculated, so a lower one may have been missed.", "A guest that takes a host atom's site, and leaves that atom between the others, can count as this defect too, but the search often misses such forms. The values aren't compared with those of the two as separate defects, which may cost less.", "At a charge of +3 and +2 it has in effect taken one B's site in the first supercell, so the atom without a site is the host's.", "Only the nearest neighbours are listed, so longer bonds may be left out.", "Every value leaves out spin–orbit coupling, which in r²SCAN hardly changes the host's gap.", "The host was relaxed with its symmetry kept. On a coarser k-mesh that both codes took, VASP's gap with the supercell's PAW files differs from our DFT code's in HSE06 by −0.005 eV (−0.1%), and in DD-RSH-CAM by −0.019 eV (−0.3%).", "DD-RSH-CAM's share of exact exchange comes from the electronic permittivity in r²SCAN, and wasn't made self-consistent. Fitted to the screening in the random-phase approximation on r²SCAN's bands, its inverse range is 1.45 Å⁻¹.", "The search can still miss a lower structure. In 91 settled defects of a random sample, twelve further random starting structures at each charge that they held lowered the least energy at some Fermi level by over 0.1 eV in 11, in r²SCAN's first supercell. The median of those falls was 0.4 eV (17% of the gap), and the largest 1.9 eV. Counting unstable charges too, 27 of 424 states fell by over 0.1 eV. This record's values include no such further random structures.", "To scale any error here, 0.1 eV is 2% of this crystal's gap in HSE06. The tests and other runs of ours that the methods' notes cite mostly used earlier builds of the programs."], "on r²SCAN": ["Aligned by the mean electrostatic potential, HSE06's valence-band top lies 0.65 eV below r²SCAN's, and its conduction-band bottom 0.08 eV above r²SCAN's, whose gap is 4.35 eV with the supercell's settings. Unless it is said below, a deep level stays put while those edges move, so its depth changes by that edge's shift.", "With r²SCAN, VASP also relaxed the states that are stable or nearly so in a larger supercell, of 240 atoms whose images lie 14.4 Å apart, and corrected them likewise. That changed their energies by +0.12 eV at +3, +0.13 eV at +2, −0.09 eV at +1, −0.09 eV at 0 and −0.09 eV at −1. The results include those changes, while the structures and the relaxation that follows a capture are the first cell's. Any other charge takes the change of the nearest one that was repeated. Counting from the valence-band top, the first cell alone gave (+3/+2) at 0.78 eV; (+2/0) at 2.72 eV; (0/−1) at 4.19 eV. A still larger cell might move (+2/0) and the formation energy by up to as much again, either way.", "The level (+2/0) takes more than one electron at once, but there the charge +1 lies 0.01 eV higher, so near that a negative U isn't shown.", "At a charge of +3, with four unpaired electrons and 79% of the atoms' spin on one Co, it has 4 N at 1.92 to 2.12 Å, and one B atom has moved 3.5 Å away from it. At a charge of +2, with three unpaired electrons and 91% of the atoms' spin on one Co, it has 4 N at 1.99 to 2.18 Å, and one B atom has moved 3.6 Å away from it. At a charge of 0, with one unpaired electron and 82% of the atoms' spin on one Co, it has 1 B at 1.77 Å, 2 N at 1.95 Å and 4 Al at 2.51 Å. At a charge of −1, it has 1 B at 1.76 Å, 2 N at 1.96 Å and 4 Al at 2.36 to 2.50 Å.", "At a charge of 0 the defect can capture a hole from the valence-band top, which frees 2.59 eV. The atoms then move, by 1.8 amu^½ Å in mass-weighted distance, and give 0.80 eV to phonons, so the emission peaks at 1.79 eV. Of that relaxation, 0.24 eV is the correction for the cell's size, mostly for the ions' polarisation beyond it. The motion and its forces are only those within the cell. By the forces that set off that motion, the phonons' mean energy is 100 meV, and so the Huang–Rhys factor is 8.0. That makes the band 0.66 eV wide at half its height in the cold, and 0.68 eV at 300 K. The two states' parabolas cross 1.0 eV up, which is the classical barrier to capture without light. Any error in HSE06's gap passes into these energies. This capture is at the level (+1/0), 2.59 eV above the valence-band top and 2.49 eV below the conduction-band bottom. That isn't among the levels above, since the state at a charge of +1 misses being stable by 0.01 eV where it comes nearest. In that state, with two unpaired electrons and 88% of the atoms' spin on one Co, it has 1 B at 1.86 Å, 3 N at 1.87 to 2.22 Å and 4 Al at 2.48 to 2.64 Å. Stiff modes rule the phonons' mean energy, so the Huang–Rhys factor is a lower bound. This isn't the light of a transition within Co's own d or f shells, which wasn't calculated. In our tests of an earlier version of this method in GaN, emission peaks were 0.15 to 0.9 eV too low, or 4 to 26% of its gap.", "Where Co has a partly filled d or f shell, its levels are less sure, since r²SCAN misplaces such a shell.", "With the Fermi level less than 1.15 eV above the valence-band top its energy is below zero, so it would form until it had pushed the Fermi level back.", "The size correction reaches 1.7 eV in the first supercell, so the energy at a charge of +3 is less sure. HSE06 often makes so wide a gap too narrow, by a few tenths of an eV or, in the widest, by over 2 eV, so levels may lie further from one edge or both than is given, and one just inside the true gap may be missed. The edges' error also passes into the formation energies of charged states, and of those with a shallow or localised carrier.", "The chemical potentials rest on energies at 0 K in r²SCAN, by our DFT code, of the elements, the host and any competing phases, each relaxed within its symmetry and searched for lower magnetic states in small cells. Those phases were picked from lists of known and predicted crystals by earlier calculations and learned potentials' estimates, so one may have been missed. Unmeasured cells that seem to be only the host with a little of the guest weren't counted.", "No charge more positive than +3 was calculated, though it may reach one, so a level may be missing, and the formation energy too high."], "on HSE06": ["Our DFT code then relaxed the perfect cell and eleven of the defect's structures in HSE06, on the same lattice. The perfect cell's atoms moved by up to 0.01 Å, which gained 0.01 eV, and the defect's structures were given the same moves beforehand. The valence-band top and the gap of 5.04 eV are HSE06's by our DFT code for the crystal's own cell, whose atoms were relaxed likewise, but on a k-mesh and with its symmetry kept. That narrowed the gap by 0.04 eV.", "At each structure's end our DFT code searched for a lower electronic state, with the net spin free. The atoms were held in that search, so it can miss a state that is lower only once they have moved. For the states that count it found none more than 0.03 eV lower.", "At a charge of +3 the defect was also relaxed from the structure and spin that it has in DD-RSH-CAM, which gave no clearly lower state that it holds tightly. At a charge of +2 the defect was also relaxed from the structure and spin that it has in DD-RSH-CAM, which gave no clearly lower state that it holds tightly. At a charge of −1 the defect was also relaxed from the structure and spin that it has in DD-RSH-CAM, which gave no clearly lower state that it holds tightly. Last, this hybrid relaxed the defect straight from each supplied structure. At +3 and +2 that gave the state that counts, whose gain on relaxing is from there.", "With r²SCAN, VASP also relaxed the states that are stable or nearly so in a larger supercell, of 240 atoms whose images lie 14.4 Å apart, and corrected them likewise. That changed their energies by +0.12 eV at +3, +0.13 eV at +2, −0.09 eV at +1, −0.09 eV at 0 and −0.09 eV at −1. HSE06 wasn't run in that cell, and its energies at those charges are given the same changes. A still larger cell might move a level by up to as much again, either way. Any other charge takes the change of the nearest one that was repeated.", "As the Fermi level rises through the gap, the defect's charge goes from +3 to +2, then 0, then −1. (+3/+2) lies 0.34 eV above the valence-band top and 4.70 eV below the conduction-band bottom. (+2/0) lies 2.87 eV above the valence-band top and 2.18 eV below the conduction-band bottom. It takes more than one electron at once (negative U), and there the charge +1 lies 0.18 eV higher. (0/−1) lies 4.43 eV above the valence-band top and 0.62 eV below the conduction-band bottom.", "Counting from the valence-band top, the study from r²SCAN's energies, in HSE06's gap of 5.08 eV on r²SCAN's structure, has (+3/+2) at 0.79 eV; (+2/0) at 2.60 eV; (0/−1) at 4.20 eV.", "At a charge of +3, with four unpaired electrons and 76% of the atoms' spin on one Co, it has 4 N at 1.91 to 2.12 Å, and one B atom has moved 3.5 Å away from it. At a charge of +2, with three unpaired electrons and 87% of the atoms' spin on one Co, it has 4 N at 2.01 to 2.19 Å, and one B atom has moved 3.6 Å away from it. At a charge of 0, with one unpaired electron and 80% of the atoms' spin on one Co, it has 1 B at 1.77 Å, 2 N at 1.95 Å and 4 Al at 2.52 Å. At a charge of −1, it has 1 B at 1.77 Å, 2 N at 1.96 Å and 4 Al at 2.36 to 2.50 Å, and 2 N atoms have moved 0.7 Å away from it.", "The defect's own relaxation in HSE06 gained 0.02 eV at +3, 0.02 eV at +2, 0.02 eV at +1, 0.01 eV at 0 and 0.02 eV at −1.", "The following capture's numbers are only for information, and aren't settled, since one of its two states isn't counted as stable. At a charge of 0 the defect can capture a hole from the valence-band top, which frees 2.68 eV. The atoms then move, by 1.8 amu^½ Å in mass-weighted distance, and give 0.83 eV to phonons, so the emission peaks at 1.85 eV. Of that relaxation, 0.24 eV is the correction for the cell's size, mostly for the ions' polarisation beyond it. The motion and its forces are only those within the cell. By the forces that set off that motion, the phonons' mean energy is 100 meV, and so the Huang–Rhys factor is 8.3. That makes the band 0.68 eV wide at half its height in the cold, and 0.70 eV at 300 K. The two states' parabolas cross 1.0 eV up, which is the classical barrier to capture without light. Any error in HSE06's gap passes into these energies. This capture is at the level (+1/0), 2.68 eV above the valence-band top and 2.36 eV below the conduction-band bottom. That isn't among the levels above, since the state at a charge of +1 misses being stable by 0.18 eV where it comes nearest. In that state, with two unpaired electrons and 87% of the atoms' spin on one Co, it has 1 B at 1.86 Å, 3 N at 1.88 to 2.23 Å and 4 Al at 2.48 to 2.63 Å.", "Where Co has a partly filled d or f shell, its levels are less sure, since its starting structures and spins come mostly from semilocal functionals, and a hybrid too can misplace such a shell.", "HSE06 often makes so wide a gap too narrow, by a few tenths of an eV or, in the widest, by over 2 eV, so levels may lie further from one edge or both than is given, and one just inside the true gap may be missed."], "on DD-RSH-CAM": ["Our DFT code then relaxed the perfect cell and eleven of the defect's structures in DD-RSH-CAM, on the same lattice. The perfect cell's atoms hardly moved. The valence-band top and the gap of 5.89 eV are DD-RSH-CAM's by our DFT code for the crystal's own cell, whose atoms were relaxed likewise, but on a k-mesh and with its symmetry kept. That hardly changed the gap. DD-RSH-CAM's share of exact exchange falls from 100% at short range to 23% at long range, which is the inverse of the crystal's electronic permittivity, and is half way between at 0.3 Å.", "At each structure's end our DFT code searched for a lower electronic state, with the net spin free. The atoms were held in that search, so it can miss a state that is lower only once they have moved. At a charge of −1 the state that counts is that search's, with opposed moments and no net spin, and lies 0.07 eV below the state with no net spin from which the search began, which is part of its gain on relaxing.", "At a charge of +3 the defect was also relaxed from the structure and spin that it has in HSE06, which gave no clearly lower state that it holds tightly. At a charge of +2 the defect was also relaxed from the structure and spin that it has in HSE06, which gave no clearly lower state that it holds tightly. At a charge of −1 the defect was also relaxed from the structure and spin that it has in HSE06, which gave no clearly lower state that it holds tightly. Last, this hybrid relaxed the defect straight from each supplied structure. At +3 and +2 that gave the state that counts, whose gain on relaxing is from there.", "With r²SCAN, VASP also relaxed the states that are stable or nearly so in a larger supercell, of 240 atoms whose images lie 14.4 Å apart, and corrected them likewise. That changed their energies by +0.12 eV at +3, +0.13 eV at +2, −0.09 eV at +1, −0.09 eV at 0 and −0.09 eV at −1. DD-RSH-CAM wasn't run in that cell, and its energies at those charges are given the same changes. A still larger cell might move a level by up to as much again, either way. Any other charge takes the change of the nearest one that was repeated.", "As the Fermi level rises through the gap, the defect's charge goes from +3 to +2, then 0. (+3/+2) lies 0.69 eV above the valence-band top and 5.21 eV below the conduction-band bottom. (+2/0) lies 4.52 eV above the valence-band top and 1.38 eV below the conduction-band bottom. It takes more than one electron at once (negative U), and there the charge +1 lies 0.45 eV higher. No negative state was found to be stable in the gap (though the crossing (0/−1) lies only 0.03 eV inside the conduction band).", "Counting from the valence-band top, the study from r²SCAN's energies, in HSE06's gap of 5.1 eV, has (+3/+2) at 0.79 eV; (+2/0) at 2.60 eV; (0/−1) at 4.20 eV. That puts (+3/+2) 4.30 eV, (+2/0) 2.48 eV and (0/−1) 0.89 eV below HSE06's conduction-band bottom.", "At a charge of +3, with four unpaired electrons and 83% of the atoms' spin on one Co, it has 4 N at 1.92 to 2.14 Å, and one B atom has moved 3.5 Å away from it. At a charge of +2, with three unpaired electrons and 92% of the atoms' spin on one Co, it has 4 N at 2.04 to 2.19 Å, and one B atom has moved 3.6 Å away from it. At a charge of 0, with one unpaired electron and 71% of the atoms' spin on one Co, it has 1 B at 1.85 Å, 2 N at 1.98 Å and 4 Al at 2.49 to 2.52 Å, and 2 N atoms have moved 0.7 Å away from it.", "The defect's own relaxation in DD-RSH-CAM gained 0.03 eV at +3, 0.06 eV at +2, 0.07 eV at +1, 0.07 eV at 0 and 0.19 eV at −1.", "The following capture's numbers are only for information, and aren't settled, since one of its two states isn't counted as stable. At a charge of 0 the defect can capture a hole from the valence-band top, which frees 4.06 eV. The atoms then move, by 1.9 amu^½ Å in mass-weighted distance, and give 0.86 eV to phonons, so the emission peaks at 3.20 eV. Of that relaxation, 0.24 eV is the correction for the cell's size, mostly for the ions' polarisation beyond it. The motion and its forces are only those within the cell. By the forces that set off that motion, the phonons' mean energy is 97 meV, and so the Huang–Rhys factor is 8.9. That makes the band 0.68 eV wide at half its height in the cold, and 0.70 eV at 300 K. The two states' parabolas cross 3.0 eV up, which is the classical barrier to capture without light. Any error in DD-RSH-CAM's gap passes into these energies. This capture is at the level (+1/0), 4.06 eV above the valence-band top and 1.83 eV below the conduction-band bottom. That isn't among the levels above, since the state at a charge of +1 misses being stable by 0.45 eV where it comes nearest. In that state, with two unpaired electrons and 84% of the atoms' spin on one Co, it has 1 B at 1.91 Å, 3 N at 1.91 to 2.23 Å and 4 Al at 2.49 to 2.64 Å, and one B atom has moved 0.7 Å away from it.", "Where Co has a partly filled d or f shell, its levels are less sure, since its starting structures and spins come mostly from semilocal functionals, and a hybrid too can misplace such a shell.", "No charge more positive than +3 was calculated, though it may reach one, so a level may be missing, and the formation energy too high."]}, "run_times": ["HSE06 single point, with a search for lower states, in our DFT code, 2 runs (96 to 97 atoms): 156 to 859 s each on 8 vCPUs (AMD EPYC, Intel Xeon).", "HSE06 relaxation, with a search for lower states, in our DFT code, 10 runs (96 to 97 atoms): 151 to 2,260 s each on 8 vCPUs (AMD EPYC, Intel Xeon).", "HSE06 band edges of the host in our DFT code (16 atoms): 18 s on 16 vCPUs (AMD EPYC).", "HSE06 relaxation of the host's own cell in our DFT code (16 atoms): 50 s on 8 vCPUs (AMD EPYC).", "HSE06 band edges of the host in our DFT code (16 atoms): 128 s on 8 vCPUs (Intel Xeon).", "DD-RSH-CAM single point, with a search for lower states, in our DFT code (96 atoms): 243 s on 8 vCPUs (AMD EPYC).", "DD-RSH-CAM relaxation, with a search for lower states, in our DFT code, 10 runs (96 to 97 atoms): 151 to 7,106 s each on 8 vCPUs (AMD EPYC, Intel Xeon).", "DD-RSH-CAM band edges of the host in our DFT code (16 atoms): 27 s on 16 vCPUs (AMD EPYC).", "DD-RSH-CAM relaxation of the host's own cell in our DFT code (16 atoms): 93 s on 8 vCPUs (AMD EPYC).", "DD-RSH-CAM band edges of the host in our DFT code (16 atoms): 83 s on 8 vCPUs (AMD EPYC).", "HSE06 relaxation, with a search for lower states, in our DFT code, 2 runs (97 atoms): 25 to 42 s each on one H100.", "DD-RSH-CAM relaxation, with a search for lower states, in our DFT code, 2 runs (97 atoms): 46 to 53 s each on one H100.", "DD-RSH-CAM single point, with a search for lower states, in our DFT code (97 atoms): 37 s on one H100.", "HSE06 single point of a reference in our DFT code (2 atoms): 349 s on 8 vCPUs (AMD EPYC).", "r²SCAN single point, with a search for lower states, in our DFT code, 5 runs (96 to 97 atoms): 30 to 210 s each on 8 vCPUs (AMD EPYC, AMD EPYC 9755).", "r²SCAN single point of a reference in our DFT code (2 atoms): 28 s on 8 vCPUs (AMD EPYC).", "G₀W₀ of the host in our DFT code (16 atoms): 20 s on 16 vCPUs (AMD EPYC).", "G₀W₀ of a doped supercell in our DFT code (97 atoms): 62 s on 16 vCPUs (AMD EPYC)."]}